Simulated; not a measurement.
{"material": "amorphous SiO₂/largely crystalline HfO₂ with an oxide layer of 75% Sc and 25% Ti", "family": "dipole layers between amorphous silica and largely crystalline hafnia", "design": {"dopant": "Ti", "codopant": "Sc", "share": 75}, "added_cations_1e14_per_cm2": {"Sc": 5.44, "Ti": 1.81}, "method": "Learned potentials made this structure. NEP89 quenched the two films, and PET-MAD relaxed them, and then, with every mass set to 25 u, melted the middle of the stack at 5000 K, held it at 3200 K for 4.5 ps, cooled it to 1400 K in 9 ps and then to 100 K, and relaxed it. r²SCAN at 500 eV (PAW, Γ point, dipole correction) then relaxed it for up to 12 steps, towards 0.12 eV/Å. Atoms tagged 0 stayed where the potentials put them, and those tagged 2 moved as one body. The undoped stacks' and crystalline oxides' values were calculated beforehand in the DFT code, with the same PAW files. A threshold shift is the vacuum step of a blank, which is the same stack with a layer of HfO₂, less this stack's.", "check_against_measurements": "This method missed its check: for six elements, differences between mean shifts were 0.32 V off, where 0.25 was allowed and predicting no change gives 0.44. That supports a large change's direction, and not its size. The other quantities are unchecked. Measured with Sc alone, in other stacks: −0.05 V for a whole film of its oxide, with fixed charge taken out (Adachi et al., ECS Transactions 11(4), 157, 2007). Measured with Ti alone, in other stacks: about +0.25 V for 1 nm of its oxide (Maeng et al., Applied Physics Letters 96, 082905, 2010).", "limits": "There is no silicon channel, gate metal or fixed charge, and the layer was put at the interface by hand. The potentials have no explicit long-range electrostatics. PET-MAD's energies favour large dipoles more than r²SCAN's do, so it probably exaggerates differences between layers. The slab's free faces can set its gap. The melt's height is fixed by an assumed volume for each oxide, which the added thickness mostly repeats.", "note": "This is one small glass. Its step scatters from glass to glass by 0.6 to 1.2 V, depending on the layer, so only the mean of many is a prediction. A state's shares are as the DFT code divides it among the atoms, and another division would give other shares.", "zero_of_the_shifts": "The blank only adds HfO₂ to HfO₂, which should shift nothing, yet its vacuum step lies 0.26 ± 0.05 V from that of the stack with no layer, for an unknown cause. So the zero of these shifts is unsure by about that much, and those from the blank were mostly more negative than the measured ones. This layer's mean shift is negative from the blank and positive from the stack with no layer, so the calculation doesn't show which way it moves a threshold.", "threshold_shift_of_all_cells_V": {"mean": -0.134, "standard_error": 0.06, "cells": 128, "mean_from_the_stack_with_no_layer": 0.131}, "r2SCAN": {"vacuum_step_hafnia_less_silica_eV": -1.09, "slab_gap_eV": 3.803, "highest_filled_state_shares": {"O": 0.94, "Si": 0.0, "Hf": 0.06, "Sc": 0.0, "Ti": 0.0}, "lowest_empty_state_shares": {"O": 0.23, "Si": 0.01, "Hf": 0.05, "Sc": 0.13, "Ti": 0.59}, "threshold_shift_V": -0.6, "largest_force_left_eV_per_angstrom": 0.092, "dopants": {"Sc": {"effective_coordination_number": 4.39, "oxygen_bond_angstrom": 2.056, "share_of_its_oxygens_on_Si": 0.43, "share_of_its_oxygens_on_Hf": 0.48}, "Ti": {"effective_coordination_number": 3.96, "oxygen_bond_angstrom": 1.832, "share_of_its_oxygens_on_Si": 0.44, "share_of_its_oxygens_on_Hf": 0.33}}, "Si_O_Si_bridges": 39, "oxygens_on_one_Si": 18, "O_O_bonds": 0}, "structure_from_the_learned_potentials": {"cell_angstrom": [10.5, 10.5, 29.0], "elements": "O O O O O O O O O Si O O Si Si O Si Si Si O O O O O O O Si O O O O O Si O O O O O O O O O O Si Si Si O Si O O O Si O O O Si Si O O Si Si Si O Si O Si Si O O Si O Si Si O Hf O O O O O O O Hf Hf O O O Hf Hf O Hf O O O Hf Hf O Hf O O O Hf O O O O O O Hf O O O O Hf O O Hf O Hf Hf O O O O Hf O Hf O O O O O Hf O Hf Hf O Hf Hf O Hf O Hf O O O Sc O Ti O O Sc Sc O O Ti O O O Sc O Sc O O Sc O", "tags": "100100010010101110101101110110001101111000110010000000101110111110110000222121121221112121122211111112121211212221111122122112111222221221222122111111111111111111111", "positions_angstrom": [[2.381, 2.86, 10.339], [7.977, 2.748, 7.08], [0.426, 9.484, 7.663], [2.976, 9.602, 12.677], [2.584, 2.646, 5.953], [4.185, 0.449, 6.414], [9.515, 9.741, 5.476], [1.591, 5.431, 10.086], [2.039, 4.202, 7.979], [7.746, 1.691, 8.276], [0.008, 6.468, 12.663], [6.371, 1.012, 7.819], [2.455, 1.382, 9.69], [0.568, 9.525, 6.036], [8.415, 0.756, 11.986], [5.289, 5.035, 9.97], [1.435, 4.064, 10.975], [9.56, 9.828, 8.45], [6.292, 10.365, 10.54], [1.297, 8.131, 5.539], [8.502, 6.099, 10.375], [3.816, 0.555, 10.005], [8.597, 4.931, 5.839], [7.388, 6.049, 13.234], [7.564, 2.072, 9.851], [3.376, 0.074, 16.362], [0.085, 3.268, 6.451], [10.458, 3.444, 11.084], [5.589, 6.015, 11.282], [8.351, 9.051, 7.695], [9.152, 0.88, 8.28], [5.559, 10.349, 7.072], [0.431, 1.644, 13.718], [1.874, 4.567, 12.47], [2.138, 6.81, 7.715], [1.091, 0.728, 10.416], [9.77, 9.384, 9.976], [6.197, 2.011, 12.138], [1.887, 6.307, 14.551], [9.245, 4.48, 8.423], [2.243, 1.184, 8.105], [7.773, 6.522, 7.79], [5.765, 5.916, 12.951], [3.014, 8.44, 11.58], [9.147, 3.828, 6.915], [1.614, 5.299, 5.656], [4.99, 3.081, 12.236], [8.038, 7.598, 5.453], [1.598, 0.23, 5.703], [6.657, 4.666, 9.05], [1.607, 3.85, 6.461], [4.051, 5.562, 8.973], [10.165, 6.702, 6.819], [6.602, 9.758, 5.932], [7.085, 1.156, 11.122], [1.216, 6.734, 6.38], [3.101, 9.19, 15.552], [2.68, 6.993, 12.177], [4.918, 9.824, 9.856], [2.69, 1.112, 6.536], [1.571, 6.102, 12.987], [1.784, 8.668, 10.496], [0.61, 9.678, 10.823], [4.362, 8.551, 10.681], [9.764, 1.934, 14.864], [8.066, 5.465, 8.97], [4.822, 3.668, 10.728], [8.394, 8.343, 12.207], [8.619, 6.443, 6.417], [5.19, 9.317, 8.304], [2.451, 5.576, 8.727], [8.099, 9.102, 6.083], [5.591, 3.824, 21.729], [4.121, 7.325, 23.117], [2.825, 2.078, 23.492], [1.417, 3.892, 17.94], [5.268, 9.074, 23.542], [1.662, 5.648, 19.906], [5.417, 4.314, 13.292], [8.12, 3.826, 21.539], [9.593, 2.27, 19.21], [6.707, 5.574, 22.02], [1.457, 2.077, 22.017], [1.919, 2.023, 19.766], [9.756, 7.743, 17.182], [4.125, 8.895, 19.138], [1.458, 9.076, 22.014], [3.506, 7.056, 15.504], [0.019, 2.074, 23.543], [3.025, 0.133, 19.512], [7.042, 5.574, 19.909], [2.826, 9.079, 23.489], [2.824, 5.58, 23.49], [4.121, 0.324, 23.119], [8.239, 3.969, 19.464], [4.676, 1.11, 19.33], [2.851, 4.028, 19.366], [0.252, 9.961, 12.371], [7.177, 0.193, 17.927], [7.25, 7.489, 17.781], [8.185, 6.87, 16.069], [2.871, 7.326, 21.532], [3.97, 5.027, 16.011], [5.266, 5.574, 23.542], [2.293, 0.45, 17.589], [8.075, 5.577, 23.496], [6.656, 5.555, 15.919], [5.877, 1.904, 18.001], [0.341, 3.827, 21.73], [1.73, 9.03, 19.916], [0.342, 7.327, 21.729], [0.019, 9.076, 23.542], [9.372, 7.326, 23.122], [9.989, 0.178, 17.745], [7.078, 2.122, 19.816], [5.297, 5.276, 17.499], [2.059, 6.935, 17.404], [8.429, 7.385, 19.465], [4.12, 3.824, 23.12], [8.121, 0.326, 21.538], [0.513, 9.504, 15.078], [8.077, 2.078, 23.497], [8.122, 7.325, 21.538], [0.656, 1.932, 17.978], [8.951, 0.533, 15.139], [6.708, 2.076, 22.022], [5.814, 2.656, 15.909], [4.105, 5.751, 19.132], [4.446, 3.457, 18.19], [2.871, 0.326, 21.533], [5.593, 0.326, 21.73], [9.374, 0.325, 23.121], [0.342, 0.326, 21.726], [1.456, 5.578, 22.016], [2.746, 7.323, 19.258], [5.268, 2.075, 23.547], [6.709, 9.076, 22.019], [8.558, 0.342, 19.383], [5.595, 7.325, 21.729], [9.371, 3.825, 23.124], [8.076, 9.078, 23.495], [5.824, 8.997, 18.1], [2.868, 3.826, 21.535], [0.018, 5.576, 23.544], [9.371, 9.067, 19.726], [0.364, 5.753, 17.468], [9.481, 5.593, 19.0], [8.753, 6.654, 12.094], [7.128, 3.745, 17.787], [6.815, 8.939, 19.874], [4.133, 3.123, 14.985], [1.905, 0.0, 13.992], [8.706, 2.995, 14.298], [4.846, 7.374, 17.047], [9.764, 9.478, 16.297], [3.802, 2.463, 13.093], [3.068, 1.274, 15.305], [9.329, 5.26, 16.162], [10.189, 1.726, 11.863], [10.496, 2.439, 16.199], [8.996, 9.719, 13.448], [4.85, 6.836, 13.923], [8.434, 8.579, 15.085], [7.599, 3.822, 15.713], [4.882, 0.068, 16.957]]}, "structure_after_r2SCAN": {"cell_angstrom": [10.5, 10.5, 29.0], "elements": "O O O O O O O O O Si O O Si Si O Si Si Si O O O O O O O Si O O O O O Si O O O O O O O O O O Si Si Si O Si O O O Si O O O Si Si O O Si Si Si O Si O Si Si O O Si O Si Si O Hf O O O O O O O Hf Hf O O O Hf Hf O Hf O O O Hf Hf O Hf O O O Hf O O O O O O Hf O O O O Hf O O Hf O Hf Hf O O O O Hf O Hf O O O O O Hf O Hf Hf O Hf Hf O Hf O Hf O O O Sc O Ti O O Sc Sc O O Ti O O O Sc O Sc O O Sc O", "tags": "100100010010101110101101110110001101111000110010000000101110111110110000222121121221112121122211111112121211212221111122122112111222221221222122111111111111111111111", "positions_angstrom": [[2.393, 2.824, 10.311], [7.977, 2.748, 7.08], [0.426, 9.484, 7.663], [3.083, 9.6, 12.503], [2.584, 2.646, 5.953], [4.185, 0.449, 6.414], [9.515, 9.741, 5.476], [1.591, 5.422, 10.081], [2.039, 4.202, 7.979], [7.746, 1.691, 8.276], [0.086, 6.487, 12.744], [6.371, 1.012, 7.819], [2.452, 1.327, 9.698], [0.568, 9.525, 6.036], [8.365, 0.702, 11.88], [5.301, 5.03, 9.956], [1.437, 4.017, 10.921], [9.56, 9.828, 8.45], [6.29, 10.22, 10.496], [1.297, 8.131, 5.539], [8.576, 6.01, 10.373], [3.82, 0.499, 9.997], [8.597, 4.931, 5.839], [7.592, 6.068, 13.276], [7.494, 2.06, 9.84], [3.689, -0.334, 16.124], [0.085, 3.268, 6.451], [10.443, 3.425, 11.013], [5.725, 5.989, 11.249], [8.351, 9.051, 7.695], [9.152, 0.88, 8.28], [5.559, 10.349, 7.072], [0.792, 1.609, 13.713], [1.848, 4.496, 12.419], [2.138, 6.81, 7.715], [1.137, 0.669, 10.453], [9.768, 9.394, 9.971], [6.038, 1.785, 12.057], [1.933, 5.963, 14.625], [9.245, 4.48, 8.423], [2.243, 1.184, 8.105], [7.773, 6.522, 7.79], [5.989, 5.782, 12.885], [2.99, 8.34, 11.537], [9.147, 3.828, 6.915], [1.614, 5.299, 5.656], [5.063, 3.06, 12.199], [8.038, 7.598, 5.453], [1.598, 0.23, 5.703], [6.657, 4.666, 9.05], [1.607, 3.85, 6.461], [4.051, 5.562, 8.973], [10.165, 6.702, 6.819], [6.602, 9.758, 5.932], [7.022, 1.056, 11.04], [1.216, 6.734, 6.38], [3.479, 8.754, 15.397], [2.717, 6.959, 12.318], [4.877, 9.742, 9.846], [2.69, 1.112, 6.536], [1.614, 5.984, 13.042], [1.673, 8.539, 10.568], [0.587, 9.672, 10.859], [4.29, 8.411, 10.562], [10.034, 1.704, 14.762], [8.066, 5.465, 8.97], [4.829, 3.67, 10.712], [8.378, 8.264, 11.942], [8.619, 6.443, 6.417], [5.19, 9.317, 8.304], [2.451, 5.576, 8.727], [8.099, 9.102, 6.083], [5.92, 3.365, 21.402], [4.451, 6.865, 22.789], [3.155, 1.618, 23.164], [1.814, 3.429, 17.549], [5.597, 8.615, 23.215], [1.993, 5.181, 19.604], [5.892, 4.157, 13.119], [8.45, 3.366, 21.212], [9.954, 1.833, 19.027], [7.037, 5.115, 21.693], [1.786, 1.618, 21.689], [2.209, 1.6, 19.473], [10.106, 7.279, 16.67], [4.471, 8.486, 18.898], [1.787, 8.617, 21.687], [3.708, 6.697, 15.447], [0.348, 1.615, 23.216], [3.368, -0.305, 19.209], [7.365, 5.127, 19.534], [3.156, 8.62, 23.162], [3.154, 5.121, 23.163], [4.45, -0.135, 22.792], [8.623, 3.518, 19.131], [4.991, 0.735, 19.061], [3.167, 3.592, 19.049], [0.196, 9.907, 12.413], [7.525, -0.238, 17.627], [7.627, 7.153, 17.392], [8.426, 6.524, 15.584], [3.2, 6.867, 21.205], [4.263, 4.681, 15.889], [5.595, 5.114, 23.215], [2.596, 0.058, 17.331], [8.405, 5.118, 23.168], [6.923, 5.167, 15.714], [6.22, 1.476, 17.725], [0.67, 3.367, 21.403], [2.058, 8.584, 19.601], [0.671, 6.867, 21.402], [0.349, 8.617, 23.215], [9.701, 6.866, 22.795], [10.322, -0.2, 17.482], [7.424, 1.685, 19.493], [5.668, 4.883, 17.349], [2.362, 6.523, 17.179], [8.742, 6.903, 19.102], [4.449, 3.364, 22.793], [8.451, -0.134, 21.21], [0.976, 9.271, 15.065], [8.407, 1.618, 23.17], [8.452, 6.865, 21.21], [0.956, 1.556, 17.745], [9.311, 0.257, 14.921], [7.038, 1.617, 21.695], [6.152, 2.257, 15.619], [4.438, 5.288, 18.941], [4.788, 3.033, 17.862], [3.2, -0.133, 21.206], [5.922, -0.133, 21.403], [9.703, -0.135, 22.793], [0.672, -0.134, 21.399], [1.786, 5.118, 21.689], [3.095, 6.886, 19.012], [5.597, 1.616, 23.219], [7.038, 8.616, 21.692], [8.899, -0.118, 19.085], [5.924, 6.866, 21.402], [9.7, 3.366, 22.796], [8.406, 8.619, 23.168], [6.158, 8.588, 17.821], [3.198, 3.367, 21.208], [0.348, 5.117, 23.217], [9.693, 8.577, 19.325], [0.645, 5.402, 16.863], [9.796, 5.142, 18.518], [8.889, 6.629, 12.029], [7.492, 3.301, 17.478], [7.149, 8.484, 19.562], [4.333, 2.8, 15.042], [2.011, -0.064, 13.822], [9.014, 2.618, 13.86], [5.135, 6.942, 16.926], [10.075, 9.111, 16.033], [3.841, 2.663, 13.13], [3.367, 0.904, 15.117], [9.553, 4.916, 15.602], [10.011, 1.927, 12.089], [10.33, 2.315, 16.198], [8.825, 9.642, 13.226], [5.015, 6.598, 13.852], [8.681, 8.358, 14.794], [7.856, 3.464, 15.424], [5.203, -0.308, 16.711]]}, "run_times": ["melt and quench of 2 cells with the learned potential PET-MAD, 64 runs (165 atoms): 2,443 to 5,454 s each on 4 vCPUs (AMD EPYC, Intel Xeon).", "r²SCAN relaxation, 128 runs (165 atoms): 82 to 1,142 s each on 16 vCPUs (AMD EPYC, Intel Xeon).", "HSE06 single point, 4 runs (165 atoms): 401 to 666 s each on 16 vCPUs (AMD EPYC)."]}